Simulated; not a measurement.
{"formula": "La2AgAu", "space_group": "Pmc2_1", "property": "relaxed structure and formation energy", "method": {"name": "r²SCAN", "program": "our DFT code", "known_error": "On alloys and other crystals with few anions or none in our tests, it missed measured formation enthalpies by 0.05 eV per atom and volumes by 1.5% on average. Its competing phases and elements may have used any of our builds. Put on one zero, their energies agreed within 0.13 meV per atom in nine of ten, but about one magnetic run in fifty ended in another state."}, "notes": ["A learned potential took the relaxation's first steps, and DFT finished it. No distortion of lower symmetry was looked for, except any that an order of spins or orbitals brings, so the crystal may be unstable against one.", "The values with spin–orbit coupling rest on a further run, with no atom moved. All the others leave it out. In our tests on six compounds, our DFT code and VASP differed by 0.01 eV per atom on average in the coupling's effect on the formation energy.", "The hull is built from a list of measured and predicted phases of these elements, in the same method. Most of those were relaxed by a learned potential and then loosely by DFT, which in a few left the potential's cell as it was.", "In our tests the cohesive energies of 22 transition metals missed by 0.4 eV per atom on average, and a compound carries its elements' errors in proportion.", "The states at the Fermi level are averaged over about 0.1 eV.", "A label such as La1 counts that element's sites, in the structure's order.", "The formation energy is relative to double hcp La, fcc Ag and fcc Au."], "structure": {"cell": {"a": 4.916, "b": 5.941, "c": 7.693}, "sites": [["La", "2a", 0, 0.1011, 0], ["La", "2b", 0.5, 0.3801, 0.3697], ["Ag", "2a", 0, 0.3989, 0.6509], ["Au", "2b", 0.5, 0.1189, 0.7265]], "relaxed_in": "r²SCAN", "before_relaxation": {"source": "a calculated one from the Open Quantum Materials Database", "space_group": "Pmc2_1", "cell": {"a": 4.879, "b": 6.054, "c": 7.591}, "sites": [["La", "2a", 0, 0.1042, 0], ["La", "2b", 0.5, 0.3801, 0.363], ["Ag", "2a", 0, 0.3984, 0.6439], ["Au", "2b", 0.5, 0.1152, 0.7247]]}}, "values": {"formation_energy_eV_per_atom": -0.586, "energy_above_hull_meV_per_atom": 0, "cohesive_energy_eV_per_atom": 4.12, "band_gap_eV": 0.0, "states_at_fermi_level_per_eV_per_atom": 0.62, "unenhanced_sommerfeld_coefficient_mJ_per_K2_per_mol_of_atoms": 1.45, "density_g_per_cm3": 8.61, "volume_Å3_per_atom": 28.08, "magnetic_order": "none", "formation_energy_with_spin_orbit_eV_per_atom": -0.602, "band_gap_with_spin_orbit_eV": 0.0, "states_at_fermi_level_with_spin_orbit_per_eV_per_atom": 0.62, "dimensions_of_bonding": 3, "is_polar": true, "nearest_neighbours_Å": {"Ag–Au": 3.02, "La–Au": 3.15, "La–Ag": 3.19}, "neighbours": {"La1": "3 Ag (2 at 3.19 and 1 at 3.22 Å), 4 Au (2 at 3.24 and 2 at 3.28 Å) and 8 La at 3.90 to 4.11 Å", "La2": "3 Au (1 at 3.15, 1 at 3.16 and 1 at 3.17 Å), 4 Ag (2 at 3.26 and 2 at 3.28 Å) and 2 La at 3.90 Å", "Ag": "2 Au at 3.02 Å and 7 La at 3.19 to 3.28 Å", "Au": "2 Ag at 3.02 Å and 7 La at 3.15 to 3.28 Å"}, "lowest_mixture_of_other_formulas": [{"formula": "La4Ag3Au", "space_group": "Pm", "share_of_atoms": 0.667, "formation_energy_eV_per_atom": -0.427, "structure_is_from": "OQMD"}, {"formula": "LaAu", "space_group": "Cmcm", "share_of_atoms": 0.333, "formation_energy_eV_per_atom": -0.9, "structure_is_from": "the Materials Project"}], "energy_above_that_mixture_meV_per_atom": -1}, "notes_on_the_results": {"notes": ["Another structure of this formula, one from OQMD in space group P2_1/m, is level with the crystal, and has nearly the same volume.", "No lower state came from starting with parallel or opposed spins."]}, "run_times": {"relaxation_and_ground_state": ["The learned potential PET-MAD, first guess at the structure, which DFT may not use (8 atoms): 12 s on 4 vCPUs (AMD EPYC).", "Our DFT code, r²SCAN single point, 10 runs (8 atoms): from 14 s (144 k-points, light settings) to 83 s (144 k-points, spin-polarised, light settings) on 4 vCPUs (AMD EPYC), summing to 6.7 min.", "Our DFT code, r²SCAN single point, 2 runs (16 atoms, 80 k-points, spin-polarised, light settings): 28 to 30 s each on 16 vCPUs (AMD EPYC).", "Our DFT code, r²SCAN relaxation (8 atoms, 180 k-points, 7 steps): 20 s on 16 vCPUs (AMD EPYC).", "Our DFT code, r²SCAN single point with band energies (8 atoms, 200 k-points, bands at 198 k-points): 20 s on 16 vCPUs (Intel Xeon).", "Our DFT code, r²SCAN single point with density of states (8 atoms, 108 k-points, 864-point k-mesh for the density of states): 17 s on 16 vCPUs (AMD EPYC).", "Our DFT code, r²SCAN+SOC single point with density of states (8 atoms, 108 k-points, 864-point k-mesh for the density of states): 59 s on 16 vCPUs (AMD EPYC).", "Together these used 74 vCPU-minutes."]}}